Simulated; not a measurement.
{"formula": "OsSb2", "space_group": "Pnnm", "property": "relaxed structure and ground state", "method": {"name": "AM05", "program": "VASP 6.6.1", "in_general": "The crystal is relaxed with density functional theory in VASP, a plane-wave PAW code, using AM05, a GGA functional, with spin. DFT starts from a learned potential's guess (PET-MAD or PET-OMat) where that lies near the starting structure, and from the starting structure too where the guess goes far. A few collinear magnetic orders are tried wherever a moment survives, and the relaxation keeps the starting symmetry unless such an order lowers it. All this is at 0 K, for perfectly ordered crystals, without zero-point energy, spin–orbit coupling, a Hubbard U or long-range dispersion forces. VASP gives the energies, forces and stresses, and our own optimiser moves the atoms and the cell, with the stress corrected for the finite cutoff."}, "values": {"volume_Å3_per_atom": 21.17, "density_g_per_cm3": 11.34, "formation_energy_eV_per_atom": -0.007, "band_gap_eV": 0.32, "least_direct_gap_eV": 0.79, "magnetic_order": "none"}, "structure": {"cell": {"a": 5.951, "b": 6.678, "c": 3.196}, "sites": [["Os", "2a", 0, 0, 0], ["Sb", "4g", 0.1811, 0.3576, 0]], "relaxed_in": "AM05", "starting_structure": "a measured one from the Crystallography Open Database", "before_relaxation": {"space_group": "Pnnm", "cell": {"a": 5.938, "b": 6.696, "c": 3.204}, "sites": [["Os", "2a", 0, 0, 0], ["Sb", "4g", 0.1804, 0.3589, 0]]}}, "measured": ["Measured at 298 K: a = 5.938 Å, b = 6.696 Å and c = 3.204 Å (Bugaris et al., Inorganic Chemistry, 2014; COD 4340967). The relaxed volume is 0.3% smaller. In the measured cell, the relaxed fractional coordinates put every atom within 0.01 Å of its measured place."], "notes_on_the_results": {"notes": ["Relaxed OsSb₂: space group Pnnm, 6 atoms in the primitive cell, 21.17 Å³ per atom, 11.34 g/cm³", "Neighbours: Os has 6 Sb (2 at 2.62 and 4 at 2.66 Å) and 2 Os at 3.20 Å. Sb has 3 Os (1 at 2.62 and 2 at 2.66 Å) and 3 Sb (1 at 2.87 and 2 at 3.20 Å).", "Formation energy: −0.007 eV per atom, from hcp Os (space group P6_3/mmc) and rhombohedral Sb (space group R-3m).", "Magnetism: no moments survive from a start with parallel spins.", "Band gap (AM05): 0.32 eV, indirect, from the zone-boundary point k = (0.5, 0.5, 0.5) to a point near k = (0, 0, 0.25). The least direct gap is 0.79 eV, at a point near k = (0, 0.23, 0.26). Here k is in the reciprocal axes of the conventional cell."]}, "run_times": {"this_calculation": ["VASP, AM05 single point, 3 runs (6 atoms): from 22 s (32 k-points, spin-polarised, light settings) to 46 s (168 k-points) on 16 vCPUs (AMD EPYC), summing to 1.7 min.", "The learned potential PET-OMat, finite-difference Hessian to precondition DFT's relaxation (6 atoms): 10 s on 4 vCPUs (AMD EPYC).", "VASP, AM05 relaxation (6 atoms, 72 k-points, 4 steps): 67 s on 16 vCPUs (AMD EPYC).", "VASP, AM05 single point with band energies (6 atoms, 168 k-points, bands at 199 k-points): 2.8 min on 16 vCPUs (AMD EPYC).", "Together these used 89 vCPU-minutes."]}}